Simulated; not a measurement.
{"step": "AlCl3* → AlCl2* + Cl*", "covered_by": "dmap*, 4 in the cell, or 2.4 a nm²", "abbreviations": {"dmap": "1-dimethylamino-2-propoxide, C5H12NO"}, "face": "NiAl(110)", "about": "Part of a network of reactions for the thermal atomic layer deposition of NiAl on itself. The slab was cut from the crystal at rev-vdW-DF2's lattice (a = 2.881 Å), and is 6.2 Å thick, with its lowest 50% of atoms held and Al and Ni outermost. In rev-vdW-DF2 it had the lowest surface energy of 8 endings of 5 low-index faces that aren't polar, each in its smallest cell, at chemical potentials midway between those of the film's equilibria with its two neighbouring solids. In rev-vdW-DF2's tests of this slab with Cl, CO and an adatom, a finer k-mesh than the energies' moved an energy of adsorption by up to 0.02 eV (1.2%), a wider cell (where the site was the same) by 0.01 eV (1.1%), and more held layers by 0.04 eV (2.9%), where the percentages are of those energies' mean size.", "method": "Plane-wave PAW DFT in our DFT code. rev-vdW-DF2 made the structures and vibrations, from starts that learned potentials proposed, and r²SCAN+rVV10, optB88-vdW and RPBE are single points on those structures. optB88-vdW is close kin to rev-vdW-DF2, so their agreement shows little. RPBE has no dispersion, so it binds large fragments too weakly, to the slab and to each other. A star marks what is adsorbed. Energies are electronic, with no zero-point energy unless they say so. PET-MAD ran with D3 dispersion. The slab is Al56Ni56, with its lowest 56 atoms held, in a cell of 1.64 nm² by 25 Å, with a dipole correction. Its k-mesh is 2×2 shifted for structures and 3×3 for energies, which are extrapolated from a Gaussian smearing of 0.2 eV. Each energy had a search for lower electronic states. rev-vdW-DF2's also tested for a magnet, and the other methods have spin only where it found one. In a bond or a structure the slab's atoms are marked (s) and the layer's (l), and z is from the slab's highest atom under the layer alone. Atoms count as bonded within 1.22 times the sum of their covalent radii plus 0.1 Å, and hollows of different stacking aren't told apart. Wavenumbers are with the slab held still, so by the reduced mass the stretch of a bond to one of its atoms is too low, by up to about half where that atom is much the lighter. The layer is held still too, so the stretch of a heavy atom's bond to one of its light atoms can be several times too low. The layer's copies are spectators, and whatever the equation names is added to them. Every structure has that same count, which stay whole on the slab but are arranged anew, and its energy is taken against the layer alone, as its own search arranged it, which needn't be the lowest way. What is added can squeeze the spectators into the rest of a small cell, which can cost more than on a wide face at this coverage. Only a metal atom that is added, bare or in a complex, may bond to spectators, and not if one of its ligands is their like. Any other bond to one counts as another species, and so as another step. Whether such a layer would form, or last at a process's temperature, isn't tested here. Each reactant and product is at its lowest found, in a cell of its own with the whole layer. But AlCl3* was sought by landing the free molecule, so a lower form may lie behind a barrier. A path may pass through such a form, and the values still count from the given one.", "the_layer_alone_in_rev-vdW-DF2": {"copies_by_their_bonds": {"N to 1 Al; O to 1 Al and 1 Ni": 2, "N to 1 Al; O to 1 Al": 1, "O to 2 Al": 1}}, "search": "The learned potential PET-MAD began 18 scans and 40 guesses with the bonds half made, tried tops in 112 further arrangements of the spectators, and refined the lowest. DFT tried 2 of its lowest paths, and a lower one may exist. Moves between sites, of the spectators too, are taken to be faster than the step.", "known_errors": ["Against 15 barriers of small molecules on Ru, Rh, Ir and NiAl, derived from measurements (three are those of functionals that match molecular beams, one of them RPBE), the mean absolute error was 0.41 eV (46% of the mean size) in rev-vdW-DF2, 0.50 (55%) in r²SCAN+rVV10, 0.35 (39%) in optB88-vdW and 0.16 (18%) in RPBE. On average rev-vdW-DF2 put the 7 from the gas 0.56 eV (77%) too low, the 5 splittings on the surface 0.29 eV (31%) too low and the 3 recombinations 0.28 eV (22%) too high. In rev-vdW-DF2, 29 differences between them of over 0.2 eV (0.87 on average) were 58% off, and 86% had the right sign. So rev-vdW-DF2 missed our pass mark (0.2 eV and 25%, with differences under 50% off and 85% right in sign). RPBE met it. Trends between faces are barely tested. No measured case had a halogen, a precursor or a large ligand, or was on Mo or a silicide.", "In all 26 whole reactions that were checked against tabulated enthalpies (of metal halides, carbonyls and RuO₄), all four methods put the way from the gaseous precursor to the film too far uphill, by a mean 1.6 to 1.9 eV a molecule (47% to 57% of the mean size). Their spread doesn't show this error, and how it's shared among the steps is unknown.", "That check is of clean faces. Among spectators only two values were checked, water's binding among O on Ru and CO's barrier to burning among O on Rh (with 0.44 of a layer, against the measured 0.5), and the mean absolute error was 0.18 eV (20% of the mean size) in rev-vdW-DF2, 0.33 (37%) in r²SCAN+rVV10, 0.18 (21%) in optB88-vdW and 0.27 (30%) in RPBE. These are too few for a pass.", "A lower arrangement may exist. A fragment that is no step's reactant has seldom had such a start.", "Of 161 random states and tops on covered faces, a search twice as long from another seed found one lower by over 0.1 eV for 29 (18%), by 1.12 eV at most, and only a higher one for 25. It found one for 1 of the 2 that had none.", "In 14 random cases with no spin in the narrower cells, VASP's r²SCAN+rVV10 gave the saddles' heights over their two ends within 0.008 eV of this program's on average (1.0% of their mean size), and 0.04 eV at worst."], "outcome": "The top is a saddle that was converged on DFT's forces, with a negative curvature along its mode. DFT relaxations from its two sides gave the structures before and after it. Those could stop at 0.05 eV/Å, so either may be a shelf and no true minimum.", "top_above_the_reactants_eV": {"covered": {"rev-vdW-DF2": 0.07, "r²SCAN+rVV10": 0.07, "optB88-vdW": 0.08, "RPBE": 0.09, "range": "0.02 eV, of values near zero (0.01 eV without RPBE)"}, "clean": {"rev-vdW-DF2": 0.35, "r²SCAN+rVV10": 0.31, "optB88-vdW": 0.4, "RPBE": 0.47}}, "top_above_the_free_molecule_eV": {"covered": {"rev-vdW-DF2": -2.03, "r²SCAN+rVV10": -2.14, "optB88-vdW": -2.13, "RPBE": -1.09, "range": "1.05 eV, 57% of their mean size (0.11 eV without RPBE)", "signs": "agree"}, "clean": {"rev-vdW-DF2": -1.34, "r²SCAN+rVV10": -1.52, "optB88-vdW": -1.33, "RPBE": -0.32}}, "rise_of_the_top_from_the_clean_face_eV": {"rev-vdW-DF2": -0.69, "r²SCAN+rVV10": -0.62, "optB88-vdW": -0.8, "RPBE": -0.77, "range": "0.18 eV, 25% of their mean size (0.18 eV without RPBE)", "signs": "agree"}, "rates": {"about": "By transition-state theory, at kT/h over the highest in free energy of the top and the two sides, with no tunnelling, diffusion or count of equivalent paths. Where two fragments meet, a constant is per site, and is to be multiplied by both coverages. The adsorbate's atoms vibrate harmonically on a rigid slab, with imaginary modes and those under 50 cm⁻¹ raised to that, which understates the entropy of what is loosely bound. They leave out the layer's own vibrations and the entropy of its arrangements. The products apart have no energy here, so no rise to them is counted.", "°C": [200, 300, 400], "forward": {"rev-vdW-DF2_zero_point_change_to_the_top_eV": -0.01, "rev-vdW-DF2_prefactor_over_the_top_at_300_°C_per_s": "3.5e+12", "log10_rate_constant_per_s": {"rev-vdW-DF2": [11.9, 12.0, 12.1], "r²SCAN+rVV10": [11.9, 12.0, 12.1], "optB88-vdW": [11.8, 11.9, 12.0], "RPBE": [11.6, 11.8, 11.9], "range": [0.3, 0.2, 0.2], "range_without_RPBE": [0.1, 0.1, 0.1]}}, "from_the_gas": {"about": "Of an ideal gas that is trapped at every collision, and then either leaves or takes this step, on 15 sites a nm². It assumes a free way to where the path begins, which may be a ready hole in the layer, so the real chance may be orders of magnitude lower.", "collisions_per_site_and_s_at_10_Pa": [7000.0, 6400.0, 5900.0], "log10_chance_per_collision_if_the_way_in_is_free": {"rev-vdW-DF2": [0.0, 0.0, 0.0], "r²SCAN+rVV10": [0.0, 0.0, 0.0], "optB88-vdW": [0.0, 0.0, 0.0], "RPBE": [0.0, 0.0, 0.0], "range": [0.0, 0.0, 0.0], "range_without_RPBE": [0.0, 0.0, 0.0]}}}, "in_rev-vdW-DF2": {"apart": {"AlCl3*": "Al to 1 Al and 1 Ni; Cl to 1 Al (×3); Al to a spectator's O; Al to a spectator's N"}, "along_the_path": {"before": {"eV_against_the_top_on_the_structures_mesh": -0.02, "parting_Al1–Cl3_Å": 2.48, "bonded": "Al to 1 Al and 1 Ni; Cl to 1 Al; Cl to 1 Al and 1 Ni; Al to a spectator's O; Al to a spectator's N"}, "top": {"eV_against_the_top_on_the_structures_mesh": 0.0, "parting_Al1–Cl3_Å": 2.98, "bonded": "Al to 1 Al and 1 Ni; Cl to 1 Al; Cl to 1 Al and 1 Ni; Al to a spectator's O; Al to a spectator's N"}, "after": {"eV_against_the_top_on_the_structures_mesh": -0.03, "parting_Al1–Cl3_Å": 3.57, "bonded": "Al to 1 Al and 1 Ni; Cl to 1 Al and 1 Ni; Al to a spectator's O"}}, "at_the_top": {"bonds_to_the_slab_Å": {"Al1–Ni(s)": [2.46], "Al1–Al(s)": [2.99], "Cl2–Al(s)": [2.7], "Cl3–Ni(s)": [2.43], "Cl3–Al(s)": [2.72]}, "own_bonds_Å": {"Al1–Cl2": 2.33, "Al1–Cl4": 2.27}, "bader_charge_e": -0.18, "bader_charges_e": {"Al1": 2.21, "Cl2": -0.84, "Cl3": -0.73, "Cl4": -0.82}, "work_function_eV": {"the_layer_alone": 2.76, "with_it": 2.95}, "wavenumbers_cm-1": "33 81 95 121 124 138 154 182 208 252 296 422", "to_the_nearest_spectators_Å": ["Al1–O(l) 1.88", "Al1–N(l) 2.38", "Cl4–H(l) 2.59", "Cl3–H(l) 2.59"], "structure_Å": "Al1 0.00 0.00 1.83; Cl2 -2.29 -0.05 2.28; Cl3 2.91 0.58 1.61; Cl4 0.55 -2.09 2.52; Al(s) 0.02 2.27 -0.11; Ni(s) 0.02 -0.23 -0.62; Al(s) -2.33 0.58 -0.34; Al(s) 2.33 -1.09 -0.45; Ni(s) 2.41 1.47 -0.59; O(l) 0.04 1.88 1.78; N(l) 0.49 0.53 4.10; H(l) 1.08 -4.62 2.31; H(l) 4.76 -1.07 2.36"}}, "notes": ["Some of the clean face's values are from a cell of another width."], "doubts": ["The barrier to getting through the layer from the gas has no estimate here, and may be what limits this step.", "Some of these results are doubtful; see the notes after them."], "notes_on_the_results": {"doubts": ["On a rigid slab the saddle has no imaginary mode, so its lowest one is left out of the rates."]}, "run_times": ["a search for a fragment's layers with the learned potential PET-MAD (283 atoms): 6,608 s on 16 vCPUs (AMD EPYC).", "anneals by molecular dynamics, and relaxations with a learned potential, and not DFT (188 atoms): 114 s on one shared H100.", "relaxations with a learned potential, and not DFT (188 atoms): 2 s on one shared H100.", "rev-vdW-DF2 relaxation of a slab in our DFT code, 5 runs (188 atoms): 220 to 413 s each on 16 vCPUs (AMD EPYC).", "rev-vdW-DF2 single point on a slab in our DFT code, with a search for lower electronic states, 4 runs (188 to 192 atoms): 45 to 2,565 s each on 16 vCPUs (AMD EPYC, Intel Xeon).", "a search for a fragment's poses with the learned potential PET-MAD (116 atoms): 1,309 s on 16 vCPUs (Intel Xeon).", "a search for a step's saddles with the learned potential PET-MAD, 2 runs (116 to 192 atoms): 1,038 to 5,890 s each on 16 vCPUs (Intel Xeon).", "a search for a fragment's poses among spectators with the learned potential PET-MAD (192 atoms): 2,624 s on 16 vCPUs (AMD EPYC).", "rev-vdW-DF2 search for a saddle and its ends in our DFT code, with the learned potential PET-MAD choosing the steps (192 atoms): 861 s on 16 vCPUs (AMD EPYC).", "r²SCAN+rVV10 single point on a slab in our DFT code, with a search for lower electronic states, 2 runs (188 to 192 atoms): 447 to 703 s each on 16 vCPUs (Intel Xeon).", "optB88-vdW single point on a slab in our DFT code, with a search for lower electronic states, 2 runs (188 to 192 atoms): 123 to 238 s each on 16 vCPUs (AMD EPYC, Intel Xeon).", "RPBE single point on a slab in our DFT code, with a search for lower electronic states, 2 runs (188 to 192 atoms): 100 to 114 s each on 16 vCPUs (AMD EPYC, Intel Xeon).", "rev-vdW-DF2 force constants of an adsorbate by finite differences in our DFT code (192 atoms): 698 s on 16 vCPUs (AMD EPYC)."]}